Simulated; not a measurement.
{"formula": "Tb5Tl3", "space_group": "I4/mcm", "property": "magnetic ground state among collinear orders", "method": {"name": "r²SCAN", "program": "our DFT code", "known_error": "On metals with no moment on V to Ni or in an f shell in our tests, it told rightly whether a magnet has a net moment or is an antiferromagnet in 4 of 7, gave moments to 7 of 18 that have no magnetic order, and made weak magnets' moments several times too large. Its competing phases and elements may have used any of our builds. Put on one zero, their energies agreed within 0.13 meV per atom in nine of ten, but about one magnetic run in fifty ended in another state."}, "notes": ["The values leave out spin–orbit coupling.", "Tb is calculated as trivalent, with its 4f electrons held in the core, so their moment and levels are left out. Its PAW file is pslibrary's, regenerated with an added f projector that was set by agreement with VASP.", "The ground state's values with spin–orbit coupling are our DFT code's without it, plus the changes that VASP finds in r²SCAN, since our DFT code can't add it with our PAW files that hold 4f electrons in the core."], "caution": "Some of these results are doubtful; see the notes after them.", "values": {"magnetic_order_without_4f_moments": "none", "kind_of_order_is_decided_in_this_method": true, "net_moment_without_4f_moments_μB_per_formula_unit": 0.0}, "structure": {"cell": {"a": 8.06, "c": 14.33}, "sites": [["Tb", "4c", 0, 0, 0], ["Tb", "16l", 0.1621, 0.6621, 0.1507], ["Tl", "4a", 0, 0, 0.25], ["Tl", "8h", 0.3661, 0.8661, 0]], "relaxed_in": "r²SCAN", "starting_structure": "a calculated one from the Materials Project"}, "ground_state": {"method": "r²SCAN", "program": "our DFT code", "energy_above_hull_meV_per_atom": 34}, "notes_on_the_results": {"notes": ["Another structure of this formula, one from the Materials Project in space group I4/mcm too but with its atoms arranged differently, lies 28 meV per atom below the crystal.", "No lower state came from starting with parallel or opposed spins.", "Its lanthanide's own metal may have a lower magnetic order or stacking than we have counted, which could raise the energy above the hull slightly.", "In r²SCAN the crystal came out without moments, but a metal with much Tb can have a lower state with weak 5d moments, as the element has. Its formation energy, and any height above the hull, would then be slightly too high."]}}